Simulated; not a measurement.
{"formula": "Cs3Ac2ScS6", "space_group": "C2/m", "property": "electric field gradients and quadrupole couplings", "method": {"name": "r²SCAN+rVV10", "program": "dft", "known_error": "In our tests on 74 crystals, 83 quadrupole couplings of various elements lay typically 10% from the measured ones, and within 25% four times in five, though small ones can be far off."}, "notes": ["The gradients are for atoms at rest. Vzz is the tensor's principal value of largest size. A coupling is the size of eQVzz/h, for the isotope's tabulated quadrupole moment Q (Stone, IAEA, INDC(NDS)-0833, 2021). A site's number counts its element's sites in the structure's order.", "We haven't compared a gradient at Ac with measurement, so the known error doesn't cover it.", "The values leave out spin–orbit coupling.", "The remaining notes are on the crystal's structure and ground state.", "The gap in r²SCAN+rVV10 is typically 20 to 30% too narrow, by our tests."], "values": {"sites": {"Cs1": {"Vzz_1e21_V_per_m2": -16.2, "asymmetry": 0.03, "isotope": "133Cs", "quadrupole_coupling_size_MHz": 1.35, "highest_NQR_line_MHz": 0.289}, "Cs2": {"Vzz_1e21_V_per_m2": -14.7, "asymmetry": 0.07, "isotope": "133Cs", "quadrupole_coupling_size_MHz": 1.22, "highest_NQR_line_MHz": 0.261}, "Sc": {"Vzz_1e21_V_per_m2": 0.32, "asymmetry": 0.55, "Vzz_axis": "at 70° to its shortest bond (to S)", "isotope": "45Sc", "quadrupole_coupling_size_MHz": 1.72, "highest_NQR_line_MHz": 0.358}, "Ac": {"Vzz_1e21_V_per_m2": 20.0, "asymmetry": 0.05}, "S1": {"Vzz_1e21_V_per_m2": 2.65, "asymmetry": 0.05, "isotope": "33S", "quadrupole_coupling_size_MHz": 4.45, "highest_NQR_line_MHz": 2.23}, "S2": {"Vzz_1e21_V_per_m2": 2.58, "asymmetry": 0.01, "isotope": "33S", "quadrupole_coupling_size_MHz": 4.33, "highest_NQR_line_MHz": 2.16}}}, "structure": {"cell": {"a": 7.375, "b": 12.761, "c": 8.394, "beta": 107.05}, "sites": [["Cs", "2a", 0, 0, 0], ["Cs", "4g", 0, 0.3293, 0], ["Sc", "2d", 0, 0.5, 0.5], ["Ac", "4h", 0, 0.1663, 0.5], ["S", "4i", 0.2614, 0, 0.6886], ["S", "8j", 0.2128, 0.3492, 0.686]], "relaxed_in": "r²SCAN+rVV10", "starting_structure": "a calculated one from the Alexandria database"}, "ground_state": {"method": "r²SCAN+rVV10", "program": "dft", "energy_above_hull_meV_per_atom": 40, "magnetic_order": "none"}, "run_times": {"this_property": ["r²SCAN+rVV10 single point with electric field gradients (12 atoms, 100 k-points): 7 s on 16 vCPUs (AMD EPYC)."]}}